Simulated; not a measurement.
{"formula": "La4PtAsS2", "space_group": "P2/m", "property": "optical response and colour of a metal", "method": {"name": "r²SCAN+rVV10", "program": "dft", "known_error": "In our tests on 21 metals, its reflectance near 633 nm missed the measured one by 4 percentage points in the median, but by 19 to 28 in copper, TiN and AuAl₂, and in an earlier test by 38 in VN."}, "notes": ["The spectrum is that of independent particles, without local fields or spin–orbit coupling. The free electrons' damping isn't calculated, but taken as 0.1 eV. The transitions between bands are smeared by 0.1 eV, and their lifetimes, which would smooth peaks and dips, are left out.", "A reflectance is a flat surface's at normal incidence, and the colour is that of its mirror reflection in daylight. They and ε are means over polarisations. The film is free-standing and has that mean ε, and the sunlight is AM1.5G. The sphere is far smaller than the wavelength, and a value for a range is a mean over photon energy. The dip is the lowest clear local minimum from 390 to 750 nm, and its place is only rough.", "r²SCAN+rVV10 misplaces the f levels of La, so the transitions from or to them are unreliable.", "The lowest plasmon is taken as the first energy at which ε₁ rises through zero with an ε₂ under 2, or under 5 if that zero is sharp. The strongest peak of energy loss can lie far higher. Over 8 eV ε₁ often grazes zero, so the plasmon can be many eV wide, and another zero could have counted. Its energy hasn't been tested against measurement."], "values": {"unscreened_plasma_energy_of_free_electrons_eV": 2.23, "least_unscreened_plasma_energy_over_polarisations_eV": 1.72, "polarisation_of_plasmon_and_onset": "in the direction in which the crystal conducts best", "lowest_plasmon_eV": 11.63, "interband_onset_eV": null, "reflectance_percent": {"450 nm": 25, "550 nm": 24, "633 nm": 20, "650 nm": 21}, "permittivity_at_633_nm": {"ε1": 3.5, "ε2": 3.7}, "dip_in_reflectance": {"wavelength_nm": 620, "reflectance_percent": 19}, "interband_ε2": {"0.5 eV": 36, "0.75 eV": 23, "1 eV": 13, "1.25 eV": 8.9, "1.5 eV": 7.9, "2 eV": 3.5, "3 eV": 4.8, "5 eV": 6.6}, "colour_CIELAB": {"L*": 55, "a*": -5, "b*": -4, "C*": 6}, "sunlight_absorbed_by_an_opaque_piece_percent": 63, "daylight_through_a_10_nm_film_percent": 62, "width_of_hyperbolic_range_eV": 0.0, "absorption_of_a_small_sphere_in_water_um2_per_um3": {"400 to 700 nm": 11, "700 to 1350 nm": 14}, "mean_interband_ε2_from_800_to_2500_nm": 16}, "structure": {"cell": {"a": 7.37, "b": 4.204, "c": 7.384, "beta": 109.36}, "sites": [["La", "2m", 0.2556, 0, 0.7506], ["La", "2n", 0.2482, 0.5, 0.2456], ["Pt", "1a", 0, 0, 0], ["As", "1f", 0, 0.5, 0.5], ["S", "1e", 0.5, 0.5, 0], ["S", "1g", 0.5, 0, 0.5]], "relaxed_in": "r²SCAN+rVV10", "starting_structure": "a calculated one from the Alexandria database"}, "ground_state": {"method": "r²SCAN+rVV10", "program": "dft", "energy_above_hull_meV_per_atom": 81, "magnetic_order": "none"}, "notes_on_the_results": {"notes": ["The free electrons' plasma energy is 2.23 eV (2.6 along b, 2.3 at 54° from c and 1.7 at 35° from a). The plasmon is given for light polarised in the direction in which the crystal conducts best. That polarisation's ε₁ first rises through zero at 1.61 eV, but with an ε₂ of 4.6 that is too damped to count as a plasmon. With such a loss a zero counts only if its width is under a fifth of its energy, and this one's width is 0.73 eV. The lowest zero that is sharp, or has little loss, is the plasmon at 11.63 eV.", "Up to 8 eV, the mean ε₂ of the transitions between bands has local peaks of 9.8 at 4.2 eV, 8.5 at 5.6 eV and 8.6 at 6.6 eV. For light polarised in the direction in which the crystal conducts best, the ε₂ of the transitions between bands is already over 1 at 0.3 eV, the lowest energy that is looked at, so no onset is given. A clear window, in which it stays under 1 just above the plasmon, is looked for only where the plasmon lies under 5 eV.", "Between 0.5 and 5 eV, a small sphere of it in water absorbs with its most prominent peak at 1.64 eV, where its cross-section for each volume is 20 μm² per μm³ and ε is 0.35 + 4.3i for the polarisation that absorbs most. By 5 eV that cross-section has risen further, to 46. The sphere's plasmon needs ε₁ near −3.5 and a small ε₂.", "From 0.93 eV to 1.69 eV, ε₁ is negative for one polarisation and positive for another, and that is the widest of several such stretches. But to count as hyperbolic it has to be larger in size than ε₂ in both, and no such range is 0.05 eV wide. Within that stretch it comes nearest at 1.36 eV, where ε is −2.2 + 7.4i along b and 2.6 + 11i at 5° from c."]}, "run_times": {"this_property": ["r²SCAN+rVV10 single point with independent-particle optics (8 atoms, 250 k-points, 159 bands, k·p interpolation between the k-points): 47 s on 16 vCPUs (AMD EPYC)."]}}